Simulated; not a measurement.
{"formula": "Cs2NaErCl6", "space_group": "Fm-3m", "property": "point defect", "of": {"defect": "Na vacancy"}, "method": {"name": "DD-RSH-CAM supercell at one k-point, with the atoms held where r²SCAN+rVV10 left them after a search in PBEsol, and corrected for its size", "program": "VASP 6.6.1, with our DFT code for the band gap and the permittivities, and pydefect 0.10.1 for the correction"}, "notes": ["Charges from +1 to −1 were calculated, in a supercell of 50 atoms whose images lie 10.6 Å apart. There, at one mean-value k-point, away from Γ, VASP relaxed ten defect structures with PBEsol, and then, with r²SCAN+rVV10, the best at each charge that the defect held. A relaxation stops, often at its first step in the second functional, once it is predicted to gain under 4 meV more in the first or 8 meV in the second, and that gain is counted. One that runs out of steps may have up to 50 meV left. The size correction (after Kumagai and Oba) uses a static permittivity of 7.1.", "Only the nearest neighbours are listed, so longer bonds may be left out.", "The remaining notes are on the crystal's structure and ground state.", "Er is calculated as trivalent, with its 4f electrons held in the core, so their moment and levels are left out. Its PAW file is pslibrary's, regenerated with an added f projector that was set by agreement with VASP.", "The gap in r²SCAN+rVV10 is usually too narrow, but the 4f levels that are left out, above all Pr's and Tb's, can really lie inside a wide gap, and make the real one narrower still."], "caution": "Some of these results are doubtful; see the notes after them.", "values": {"host_band_gap_eV": 8.88, "stable_charges": [1, -1], "further_charges_may_be_stable": true, "transition_levels": [{"charges": "+1/-1", "above_valence_band_eV": 2.3, "below_conduction_band_eV": 6.58}]}, "structure": {"cell": {"a": 10.59}, "sites": [["Cs", "8c", 0.25, 0.25, 0.25], ["Na", "4a", 0, 0, 0], ["Er", "4b", 0.5, 0.5, 0.5], ["Cl", "24e", 0.2555, 0, 0]], "relaxed_in": "r²SCAN+rVV10", "starting_structure": "a calculated one from the Materials Project"}, "ground_state": {"method": "r²SCAN+rVV10", "program": "our DFT code", "energy_above_hull_meV_per_atom": 0, "magnetic_order_without_4f_moments": "none"}, "notes_on_the_results": {"notes": ["VASP then ran DD-RSH-CAM on four of the defect's structures and on the perfect cell, with the atoms held. Those are the states that were stable in r²SCAN or might become so, and the hybrid hasn't tested any other charge. The valence-band top is the perfect cell's highest level, moved by r²SCAN's step from its k-point to the true top, and the gap of 8.9 eV is DD-RSH-CAM's by our DFT code. The 4f electrons of Er are held in the core, so any band edge, level or trapping that they would bring is left out. DD-RSH-CAM's share of exact exchange falls from 100% at short range to 37% at long range, which is the inverse of the crystal's electronic permittivity, and is half way between at 0.4 Å.", "As the Fermi level rises through the gap, the defect's charge goes from +1 to −1. (+1/−1) lies 2.30 eV above the valence-band top and 6.58 eV below the conduction-band bottom. It takes more than one electron at once (negative U), and there the charge 0 lies 0.35 eV higher.", "Counting from the valence-band top, the study from r²SCAN+rVV10's energies, in HSE06's gap of 6.7 eV, has (+1/0) unsettled at 0.10 eV; (0/−1) at 1.70 eV. That puts (0/−1) 5.02 eV below HSE06's conduction-band bottom. That study's energy at a charge of 0 isn't plain r²SCAN's, whose self-interaction tends to spread a carrier. The trapped hole's energy is taken from its orbital, as calculated in the same structure without that carrier.", "At a charge of −1, its 6 nearest Cl (at first 2.71 Å away) move about 0.05 Å outwards. At a charge of +1, one Cl atom nearby moves 1.9 Å, and then has 1 Cl at 2.04 Å.", "At a charge of +1, DD-RSH-CAM leaves a force of 1.8 eV/Å, net of any in the perfect cell, on an atom, so that state might gain up to some tenths of an eV by relaxing. With self-interaction taken out, the study in r²SCAN traps a hole 1.70 eV from the valence-band top, at a charge of 0. Methods can differ by half an eV or more on such a carrier, even on one structure.", "The study in r²SCAN has these doubts, which the hybrid hasn't tested. With the Fermi level at the valence-band top, Er on Na's site and a distant vacancy of Er together cost 2.5 eV less, so there this vacancy may turn into such a pair."], "on_the_method": {"known_error": "This sort of defect wasn't checked systematically, but donors' levels deeper than 0.1 eV were 0.4 eV from measured ones on average, and anion vacancies' 0.2 eV."}}, "run_times": {"this_property": ["Our DFT code, r²SCAN DFPT permittivity and Born charges with their ground state (10 atoms, 3×3×3 k-mesh, 4×4×4 k-mesh for the field's response in a reduced basis, 10×10×10 k-mesh for the sum of the electric susceptibility): 3.6 min on 4 vCPUs (AMD EPYC).", "Our DFT code, RPA@r²SCAN dielectric matrix at one q-point with its ground state (10 atoms, 4 k-points, 1,239 empty bands, 150 eV screening cutoff): 28 s on 16 vCPUs (AMD EPYC).", "Our DFT code, DD-RSH-CAM single point (10 atoms, 16 k-points): 19 s on 16 vCPUs (AMD EPYC).", "Our DFT code, r²SCAN single point, 2 runs (10 atoms): 7 s (3×3×3 k-mesh) and 7 s (5×5×5 k-mesh) on 4 vCPUs (AMD EPYC).", "Our DFT code, r²SCAN single point with band energies, 3 runs (10 atoms): from 7 s (3×3×3 k-mesh, bands at 2 k-points) to 10 s (3×3×3 k-mesh, bands at 20 k-points) on 4 vCPUs (AMD EPYC), summing to 26 s.", "Our DFT code, HSE06 single point (10 atoms, 16 k-points): 16 s on 16 vCPUs (AMD EPYC).", "Our DFT code, r²SCAN DFPT Γ-point phonons, permittivity and Born charges with their ground state (10 atoms, 3×3×3 k-mesh, 4×4×4 k-mesh for the field's response in a reduced basis, 10×10×10 k-mesh for the sum of the electric susceptibility): 4.0 min on 4 vCPUs (AMD EPYC).", "pydefect, finite-size charge corrections, 19 runs: 2 to 4 s each on 4 vCPUs, summing to 50 s.", "Its runs, timed or not, include those on the perfect crystal, and the semilocal search for the defect's structures."]}}